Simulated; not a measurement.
{"material": "AlN with Sc on 33.3% of the cation sites, with the dopants confined to every second basal plane, stress-free", "series": ["AlN with 16 Sc on cation sites, in a cell of 48 formula units, stress-free: the dopants' arrangement changes", "AlN with n Sc on cation sites, in a cell of 48 formula units, with the dopants confined to every second basal plane, stress-free: the number n changes"], "method": "Plane-wave PAW DFT in our DFT code, with static nuclei, in a neutral periodic cell of 48 formula units, Al32Sc16N48. Structures were searched with the learned potential PET-MAD, which also proposed the steps, and relaxed on r²SCAN+rVV10's forces at the k-point (¼, ¼, ¼). Values in r²SCAN, PBEsol and LDA are each relaxed again in that functional, on its own lattice, and HSE06's are single points on the r²SCAN+rVV10 structures. Energies, gaps and charges are taken on four k-points that include Γ, after a search for lower electronic states, which also tries spin in the main method, and in the others if the gap is narrow. A gap is between the last filled and the first empty level there, a defect's included. The smooth cutoff is centred at 570 eV, or 510 eV in HSE06. The cell's size and c/a are free, and it keeps its hexagonal or cubic shape. Coordinations are Hoppe's effective ones, with their weighted bond lengths. The layered structure is the wurtzite's own cell, relaxed with each column's mean buckling held at zero, so it needn't be a minimum. Rock salt and zinc blende have a quasi-random arrangement of their own. Two cells' levels are lined up by the mean electrostatic potential at their N atoms. There is no vibrational, surface or interface energy.", "known_errors": ["The checks against measurements give mean differences, for r²SCAN+rVV10 unless another method is named. Our marks were set beforehand. A value's is in brackets, and changes between compositions or stresses have to be within 50% of their size, with 80% going the right way.", "The lattice constant a, against AlScN and GaScN films: 0.8% off on 13 values (mark 1%); the changes are 31% off; 9 of 9 go the right way. This met our marks.", "The ratio c/a, against AlScN, AlBN, GaScN and ZnMgO films: 0.9% off on 20 values (mark 1.5%); the changes are 33% off; 12 of 12 go the right way. This met our marks.", "The HSE06 gap, against AlScN, AlBN, AlYN and ZnMgO films: 12% off on 13 values (mark 10%); the changes are 39% off; 7 of 8 go the right way. This missed our marks.", "The dopant's share past which rock salt is lower than wurtzite, against where it first appears in films: 33% off on 4 values (mark 25%). This missed our marks. It's 49% against 35 to 40% in AlScN, 37% against 58% in ZnMgO, and 19% against 30% in AlCrN.", "Other dopants weren't checked, nor the effects of vacancies or strain.", "VASP's r²SCAN+rVV10 differs by 1% on 7 energies (of 339 meV per formula unit on average).", "In undoped crystals, on 33 energies (of 350 meV per formula unit on average), the differences from the RPA are 3% for r²SCAN+rVV10, 5% for r²SCAN, 9% for PBEsol, 6% for LDA and 4% for HSE06.", "A doped cell's stress-free phases are searched twice, the second time harder. So a lower form may remain.", "Another quasi-random arrangement of the dopants changed 36 energies between phases by 5% on average, and 27 meV per formula unit at most."], "energy_over_the_wurtzite_phase_meV_per_formula_unit": {"layered hexagonal (held flat)": {"r²SCAN+rVV10": 101.8, "r²SCAN": 113.4, "PBEsol": 64.3, "LDA": 55.2, "HSE06": 96.0, "methods_agree_on_the_sign": "yes"}, "rock salt": {"r²SCAN+rVV10": 47.9, "r²SCAN": 94.4, "PBEsol": -19.9, "LDA": -44.8, "HSE06": 55.8, "methods_agree_on_the_sign": "no"}, "zinc blende": {"r²SCAN+rVV10": 49.6, "r²SCAN": 49.1, "PBEsol": 52.6, "LDA": 55.1, "HSE06": 53.7, "methods_agree_on_the_sign": "yes"}}, "lowest_of_these": {"r²SCAN+rVV10": "wurtzite", "r²SCAN": "wurtzite", "PBEsol": "rock salt", "LDA": "rock salt", "HSE06": "wurtzite"}, "changes": {"from": "AlN with Sc on 33.3% of the cation sites, stress-free", "the wurtzite phase's own energy, in meV per formula unit": {"r²SCAN+rVV10": 54.0, "r²SCAN": 53.0, "PBEsol": 46.3, "LDA": 48.1, "HSE06": 53.2, "methods_agree_on_the_sign": "yes"}, "the layered hexagonal (held flat) phase's energy over the wurtzite phase's, in meV per formula unit": {"r²SCAN+rVV10": 26.2, "r²SCAN": 27.1, "PBEsol": 23.6, "LDA": 24.2, "HSE06": 21.9, "methods_agree_on_the_sign": "yes"}, "the rock salt phase's energy over the wurtzite phase's, in meV per formula unit": {"r²SCAN+rVV10": -54.0, "r²SCAN": -53.0, "PBEsol": -46.3, "LDA": -48.1, "HSE06": -53.2, "methods_agree_on_the_sign": "yes"}, "the zinc blende phase's energy over the wurtzite phase's, in meV per formula unit": {"r²SCAN+rVV10": -54.0, "r²SCAN": -53.0, "PBEsol": -46.3, "LDA": -48.1, "HSE06": -53.2, "methods_agree_on_the_sign": "yes"}, "the wurtzite phase's gap, in eV": {"r²SCAN+rVV10": 0.15, "r²SCAN": 0.12, "PBEsol": 0.26, "LDA": 0.29, "HSE06": 0.21, "methods_agree_on_the_sign": "yes"}, "the wurtzite phase's last filled and first empty levels, in eV": {"HSE06": [-0.03, 0.18]}}, "phases": {"wurtzite": {"search": "PET-MAD relaxed 51 starts, of which 51 kept this phase, and r²SCAN+rVV10 refined 2.", "r²SCAN+rVV10": {"a_A": 3.25, "c_A": 5.071, "c_over_a": 1.56, "mean_u": 0.389, "least_and_most_buckling_of_a_column_A": [0.39, 0.66], "volume_per_cation_site_A3": 23.2, "by_element": {"Sc": {"coordination": 3.9, "bond_A": 2.044, "bader_charge_e": 1.87}, "Al": {"coordination": 4.0, "bond_A": 1.919, "bader_charge_e": 2.49}, "N": {"coordination": 3.8, "bond_A": 1.95, "bader_charge_e": -2.28}}}, "r²SCAN": {"a_A": 3.254, "c_A": 5.085}, "PBEsol": {"a_A": 3.256, "c_A": 5.053}, "LDA": {"a_A": 3.231, "c_A": 5.005}, "gap_eV": {"r²SCAN+rVV10": 3.85, "r²SCAN": 3.87, "PBEsol": 3.45, "LDA": 3.43, "HSE06": 4.79}}, "layered hexagonal (held flat)": {"r²SCAN+rVV10": {"a_A": 3.438, "c_A": 4.281, "c_over_a": 1.245, "mean_u": 0.5, "least_and_most_buckling_of_a_column_A": [0.0, 0.0], "volume_per_cation_site_A3": 21.92, "by_element": {"Sc": {"coordination": 4.9, "bond_A": 2.074, "bader_charge_e": 1.89}, "Al": {"coordination": 4.7, "bond_A": 2.004, "bader_charge_e": 2.5}, "N": {"coordination": 4.7, "bond_A": 2.024, "bader_charge_e": -2.3}}}, "r²SCAN": {"a_A": 3.443, "c_A": 4.288}, "PBEsol": {"a_A": 3.442, "c_A": 4.273}, "LDA": {"a_A": 3.415, "c_A": 4.234}, "gap_eV": {"r²SCAN+rVV10": 2.5, "r²SCAN": 2.53, "PBEsol": 1.99, "LDA": 1.93, "HSE06": 3.37}, "last_filled_and_first_empty_levels'_shifts_from_the_wurtzite_phase_eV": {"HSE06": [1.37, -0.05]}}, "rock salt": {"search": "PET-MAD relaxed 51 starts, of which 51 kept this phase, and r²SCAN+rVV10 refined 2.", "r²SCAN+rVV10": {"a_A": 4.212, "volume_per_cation_site_A3": 18.68, "by_element": {"Al": {"coordination": 5.9, "bond_A": 2.068, "bader_charge_e": 2.52}, "Sc": {"coordination": 5.9, "bond_A": 2.161, "bader_charge_e": 1.89}, "N": {"coordination": 5.8, "bond_A": 2.095, "bader_charge_e": -2.31}}}, "r²SCAN": {"a_A": 4.218}, "PBEsol": {"a_A": 4.211}, "LDA": {"a_A": 4.176}, "gap_eV": {"r²SCAN+rVV10": 1.71, "r²SCAN": 1.73, "PBEsol": 1.22, "LDA": 1.15, "HSE06": 2.5}, "last_filled_and_first_empty_levels'_shifts_from_the_wurtzite_phase_eV": {"HSE06": [1.16, -1.12]}}, "zinc blende": {"search": "PET-MAD relaxed 51 starts, of which 51 kept this phase, and r²SCAN+rVV10 refined 2.", "r²SCAN+rVV10": {"a_A": 4.531, "volume_per_cation_site_A3": 23.25, "by_element": {"Al": {"coordination": 4.0, "bond_A": 1.91, "bader_charge_e": 2.48}, "Sc": {"coordination": 4.0, "bond_A": 2.073, "bader_charge_e": 1.86}, "N": {"coordination": 3.8, "bond_A": 1.949, "bader_charge_e": -2.28}}}, "r²SCAN": {"a_A": 4.537}, "PBEsol": {"a_A": 4.532}, "LDA": {"a_A": 4.495}, "gap_eV": {"r²SCAN+rVV10": 3.29, "r²SCAN": 3.32, "PBEsol": 2.8, "LDA": 2.8, "HSE06": 4.07}, "last_filled_and_first_empty_levels'_shifts_from_the_wurtzite_phase_eV": {"HSE06": [-0.17, -0.88]}}}, "r²SCAN+rVV10_structure_of_the_wurtzite_phase": {"cell_A": [[9.751, 0.0, 0.0], [0.0, 11.26, 0.0], [0.0, 0.0, 10.142]], "fractional_positions": {"Sc": "0.9959 0.0085 0.9970; 0.9947 0.0051 0.4957; 0.9966 0.4930 0.9960; 0.1645 0.7505 0.9996; 0.9947 0.4945 0.4943; 0.1641 0.7499 0.4957; 0.3320 0.0061 0.9978; 0.5045 0.2500 0.9929; 0.3359 0.0082 0.4968; 0.3351 0.4955 0.9960; 0.5037 0.7487 0.9960; 0.3355 0.4904 0.4963; 0.5066 0.7534 0.4963; 0.6709 0.0044 0.9980; 0.8332 0.7474 0.9956; 0.6696 0.4954 0.4942", "Al": "0.1629 0.2510 0.9999; 0.9991 0.1711 0.2521; 0.1660 0.4131 0.2522; 0.1647 0.2512 0.4997; 0.9995 0.1725 0.7505; 0.1657 0.4126 0.7520; 0.9954 0.6674 0.2575; 0.1658 0.9187 0.2553; 0.9989 0.6649 0.7484; 0.1656 0.9188 0.7525; 0.3332 0.1719 0.2549; 0.5024 0.4118 0.2516; 0.5034 0.2471 0.5013; 0.3296 0.1707 0.7485; 0.5040 0.4164 0.7519; 0.3347 0.6652 0.2552; 0.5033 0.9203 0.2567; 0.3334 0.6661 0.7523; 0.5013 0.9188 0.7499; 0.8333 0.2521 0.9988; 0.6683 0.1662 0.2574; 0.8316 0.4114 0.2479; 0.6683 0.0027 0.5025; 0.8332 0.2477 0.4999; 0.6712 0.1679 0.7441; 0.8296 0.4130 0.7545; 0.6683 0.4956 0.0015; 0.6701 0.6667 0.2526; 0.8297 0.9153 0.2599; 0.8297 0.7519 0.5030; 0.6680 0.6618 0.7522; 0.8324 0.9169 0.7454", "N": "0.9967 0.0015 0.2108; 0.1660 0.2491 0.1902; 0.9997 0.1803 0.4387; 0.1642 0.4052 0.4363; 0.9996 0.0040 0.7051; 0.1651 0.2502 0.6881; 0.9981 0.1845 0.9379; 0.1664 0.4044 0.9368; 0.9990 0.4997 0.2078; 0.1656 0.7496 0.2118; 0.9844 0.6712 0.4428; 0.1662 0.9210 0.4391; 0.9978 0.4965 0.7060; 0.1664 0.7508 0.7052; 0.0001 0.6621 0.9325; 0.1635 0.9206 0.9377; 0.3338 0.0030 0.2103; 0.5027 0.2466 0.2006; 0.3328 0.1834 0.4420; 0.5051 0.4008 0.4359; 0.3331 0.0023 0.7060; 0.5008 0.2496 0.6941; 0.3205 0.1776 0.9339; 0.5133 0.4204 0.9370; 0.3344 0.4974 0.2074; 0.5012 0.7516 0.2088; 0.3367 0.6628 0.4397; 0.5121 0.9276 0.4415; 0.3337 0.4978 0.7074; 0.5020 0.7497 0.7072; 0.3329 0.6659 0.9373; 0.5020 0.9207 0.9345; 0.6687 0.0015 0.2053; 0.8319 0.2473 0.1893; 0.6697 0.1649 0.4474; 0.8307 0.3994 0.4313; 0.6669 0.0013 0.6923; 0.8346 0.2510 0.6881; 0.6823 0.1727 0.9290; 0.8195 0.4088 0.9418; 0.6668 0.4991 0.1948; 0.8335 0.7518 0.2021; 0.6795 0.6688 0.4372; 0.8199 0.9119 0.4472; 0.6681 0.4979 0.6992; 0.8319 0.7490 0.6943; 0.6691 0.6505 0.9377; 0.8333 0.9160 0.9292"}}, "run_times": ["one phase's search with PET-MAD, and its r²SCAN+rVV10 relaxations in our DFT code, 4 runs (96 atoms): 112 to 217 s each on 8 vCPUs (AMD EPYC).", "one phase's search with PET-MAD, and its r²SCAN+rVV10 relaxations in our DFT code, 2 runs (96 atoms): 136 to 164 s each on 4 vCPUs (AMD EPYC).", "one route's r²SCAN+rVV10 relaxations and elastic bands in our DFT code, with starts and steps from PET-MAD (96 atoms): 894 s on 8 vCPUs (Intel Xeon).", "r²SCAN+rVV10 single points in our DFT code, with a search for lower electronic states and Bader charges (96 atoms): 1,172 s on 16 vCPUs (Intel Xeon).", "the phases, bands and saddle relaxed again in r²SCAN, in our DFT code, with steps from PET-MAD (96 atoms): 793 s on 8 vCPUs (AMD EPYC).", "r²SCAN single points in our DFT code, with a search for lower electronic states (96 atoms): 221 s on 16 vCPUs (Intel Xeon).", "the phases, bands and saddle relaxed again in PBEsol, in our DFT code, with steps from PET-MAD (96 atoms): 602 s on 8 vCPUs (AMD EPYC).", "PBEsol single points in our DFT code, with a search for lower electronic states (96 atoms): 52 s on 16 vCPUs (Intel Xeon 6975P-C).", "the phases, bands and saddle relaxed again in LDA, in our DFT code, with steps from PET-MAD (96 atoms): 621 s on 8 vCPUs (AMD EPYC).", "LDA single points in our DFT code, with a search for lower electronic states (96 atoms): 54 s on 16 vCPUs (Intel Xeon).", "HSE06 single points in our DFT code, with a search for lower electronic states (96 atoms): 1,305 s on 16 vCPUs (Intel Xeon 6975P-C)."]}